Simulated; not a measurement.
{"formula": "GeO2", "space_group": "C2", "property": "Bader charges", "method": {"name": "r²SCAN, with Bader's analysis of the density", "program": "our DFT code", "known_error": "In our tests on over 100 crystals, our DFT code's and VASP's mean charges of an element differed by 0.01 e in the median, and by about 0.3 e at most, in perchlorates, where our DFT code's match a calculation with all the electrons."}, "notes": ["A Bader charge is not an oxidation state: in a salt it's usually smaller, and in an alloy it also counts how the atoms share the space.", "Our own script averages the atoms' charges, and gives any maximum of the density on a bond between two like atoms of a non-metal or metalloid to those atoms.", "The remaining notes are on the crystal's structure and ground state.", "The gap in r²SCAN is typically 20 to 30% too narrow, by our tests."], "structure": {"cell": {"a": 7.479, "b": 8.606, "c": 7.035, "beta": 116.17}, "sites": [["Ge", "4c", 0.1035, 0, 0.3628], ["Ge", "4c", 0.2019, 0.6803, 0.2177], ["O", "2a", 0, 0.6043, 0], ["O", "2b", 0, 0.889, 0.5], ["O", "4c", 0.0788, 0.132, 0.8012], ["O", "4c", 0.188, 0.8836, 0.2187], ["O", "4c", 0.1976, 0.6047, 0.4466]], "relaxed_in": "r²SCAN", "starting_structure": "a calculated one from the Alexandria database"}, "values": {"mean_charges_e": {"Ge": 2.53, "O": -1.26}, "mean_basin_volumes_Å3": {"Ge": 8.0, "O": 18.3}}, "ground_state": {"method": "r²SCAN", "program": "our DFT code", "energy_above_hull_meV_per_atom": 130, "magnetic_order": "none"}, "notes_on_the_results": {"notes": ["The basins leave out 12% of the cell, where the density is under 0.001 electrons per bohr³.", "The remaining notes are on the crystal's structure and ground state.", "The crystal lies 130 meV per atom above another structure of this formula, one from the Materials Project in space group P4_2/mnm."]}, "run_times": {"this_property": ["Our DFT code, r²SCAN single point with Bader charges (12 atoms, 180 k-points): 30 s on 4 vCPUs (Intel Xeon)."]}}